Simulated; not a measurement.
{"formula": "Cu2F5", "space_group": "C2/c", "property": "band gap and magnetic moments under pressure", "method": {"name": "r²SCAN, from cells of slightly less and more volume with the shape and atoms relaxed, at 0 K", "program": "dft", "known_error": "In our tests of r²SCAN on nine mostly stiff crystals without moments, the gap's dE/d ln V was on average 1.0 eV from the measured one and its dE/dP 7 meV per GPa, though a soft crystal's error per GPa can be many times that, and those tests say nothing of a magnet's slopes."}, "notes": ["The remaining notes are on the crystal's structure and ground state.", "r²SCAN can choose the wrong magnetic order, or give one to a crystal that really has none."], "caution": "The crystal's structure or ground state is in some doubt; see the notes after the results.", "structure": {"cell": {"a": 12.919, "b": 4.704, "c": 5.239, "beta": 103.03}, "sites": [["Cu", "8f", 0.1415, 0.247, 0.2843], ["F", "4e", 0, 0.1116, 0.25], ["F", "8f", 0.1089, 0.4272, 0.9606], ["F", "8f", 0.1974, 0.0714, 0.6209]], "relaxed_in": "r²SCAN", "starting_structure": "a calculated one from the Open Quantum Materials Database"}, "values": {"gap_slope_with_pressure_meV_per_GPa": -35.7, "gap_slope_with_log_volume_eV": 2.42, "least_direct_gap_slope_with_log_volume_eV": 2.29, "log_moment_slope_with_log_volume": -0.09, "hydrostatic_bulk_modulus_GPa": 67.8}, "ground_state": {"method": "r²SCAN", "program": "dft", "energy_above_hull_meV_per_atom": 6, "band_gap_eV": 0.4, "magnetic_order": "antiferromagnetic"}, "notes_on_the_results": {"notes": ["With 2% less and more volume (steps of 0.02 in ln V), and the shape and atoms relaxed, in the same magnetic order, the pressure changes by +1.45 and −1.26 GPa, which is a bulk modulus of 67.8 GPa. Each 1% of volume changes a by 0.30%, b by 0.39% and c by 0.21%, and the angles too.", "The r²SCAN gap changes by −47 meV when squeezed and by +49 meV when stretched, so dE/d ln V is 2.42 eV and dE/dP is −35.7 meV per GPa.", "The least direct gap changes by −45 meV when squeezed and by +47 meV when stretched, so its dE/d ln V is 2.29 eV and its dE/dP is −33.8 meV per GPa.", "The integral of the spin density's size, which is 0.37 μB per atom, changes by +0.18% when squeezed and by −0.19% when stretched, so d ln m/d ln V is −0.09.", "The remaining notes are on the crystal's structure and ground state.", "Without a U, the gap in r²SCAN of a compound with moments on an open d shell can be several times too narrow."]}, "run_times": {"this_property": ["r²SCAN relaxation in a fixed cell, 7 runs (14 atoms, 280 k-points, spin-polarised): from 26 s (1 step) to 55 s (5 steps) on 16 vCPUs (AMD EPYC), summing to 4.8 min.", "r²SCAN single point with band energies, 3 runs (14 atoms, 280 k-points, spin-polarised): from 23 s (bands at 66 k-points) to 27 s (bands at 67 k-points) on 16 vCPUs (AMD EPYC), summing to 75 s.", "Together these used 96 vCPU-minutes."]}}